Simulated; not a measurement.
{"formula": "SrAu2SnS4", "space_group": "I222", "property": "infrared spectrum", "method": {"name": "r²SCAN+rVV10, from the harmonic vibrations at Γ and the Born charges, with the response to a field in r²SCAN", "program": "dft", "known_error": "In our tests of r²SCAN on 200 measured infrared and Raman lines of 41 crystals, half of the frequencies were within 1.6% and nine in ten within 7%, soft ones worst, but no intensity was compared with a measurement."}, "notes": ["By symmetry, the optical modes are 4A, seen in Raman spectra alone; and 6B1 + 5B2 + 6B3, seen in both Raman and infrared spectra.", "Only a few kinds of bond are examined in naming a mode's motion, so it may also stretch others.", "The lines are at their harmonic, transverse frequencies. Stability away from Γ wasn't calculated. Intensities are areas, averaged over directions and for a mole of the formula as it's written. A relative one has the largest as 100, and is null where symmetry forbids the line. Brackets give the direction of the field that is absorbed. Only the main shares of the kinetic energy are given.", "The values leave out spin–orbit coupling."], "caution": "The crystal's structure or ground state is in some doubt; see the notes after the results.", "structure": {"cell": {"a": 6.514, "b": 7.61, "c": 8.038}, "sites": [["Sr", "2a", 0, 0, 0], ["Au", "4h", 0.5, 0.3048, 0], ["Sn", "2d", 0, 0.5, 0], ["S", "8k", 0.212, 0.3086, 0.83]], "relaxed_in": "r²SCAN+rVV10", "starting_structure": "a calculated one, made by putting other elements into a structure from the Materials Project or the Crystallography Open Database and relaxing it with the learned potential PET-OMat"}, "values": {"infrared_active_lines": 17, "strongest_line_cm-1": 314, "its_intensity_km_per_mol": 397, "total_intensity_km_per_mol": 1508, "highest_polar_longitudinal_frequency_cm-1": 355, "lines": [{"frequency_cm-1": 35, "symmetry": "B1 (∥ c)", "relative_intensity": 12, "raman_active": true, "kinetic_energy": "Sr 77%"}, {"frequency_cm-1": 45, "symmetry": "B3 (∥ a)", "relative_intensity": 6, "raman_active": true, "kinetic_energy": "Sr 71%"}, {"frequency_cm-1": 58, "symmetry": "B3 (∥ a)", "relative_intensity": 0, "raman_active": true, "kinetic_energy": "Au 91%"}, {"frequency_cm-1": 65, "symmetry": "B1 (∥ c)", "relative_intensity": 0, "raman_active": true, "kinetic_energy": "Sn 56%, Au 25%, S 18%"}, {"frequency_cm-1": 72, "symmetry": "B2 (∥ b)", "relative_intensity": 3, "raman_active": true, "kinetic_energy": "Au 45%, Sr 24%, Sn 20%"}, {"frequency_cm-1": 73, "symmetry": "B1 (∥ c)", "relative_intensity": 0, "raman_active": true, "kinetic_energy": "Au 89%"}, {"frequency_cm-1": 75, "symmetry": "A", "relative_intensity": null, "raman_active": true, "kinetic_energy": "Au 99%"}, {"frequency_cm-1": 111, "symmetry": "B3 (∥ a)", "relative_intensity": 3, "raman_active": true, "kinetic_energy": "Sn 61%, Au 22%, S 16%"}, {"frequency_cm-1": 126, "symmetry": "B2 (∥ b)", "relative_intensity": 3, "raman_active": true, "kinetic_energy": "Sr 47%, Sn 38%"}, {"frequency_cm-1": 154, "symmetry": "B3 (∥ a)", "relative_intensity": 23, "raman_active": true, "kinetic_energy": "S 88%"}, {"frequency_cm-1": 161, "symmetry": "B1 (∥ c)", "relative_intensity": 18, "raman_active": true, "kinetic_energy": "S 90%"}, {"frequency_cm-1": 181, "symmetry": "A", "relative_intensity": null, "raman_active": true, "kinetic_energy": "S 99%"}, {"frequency_cm-1": 192, "symmetry": "B2 (∥ b)", "relative_intensity": 78, "raman_active": true, "kinetic_energy": "S 79%, Sr 17%"}, {"frequency_cm-1": 303, "symmetry": "A", "relative_intensity": null, "raman_active": true, "kinetic_energy": "S 100%", "motion": "stretches Au–S"}, {"frequency_cm-1": 314, "symmetry": "B1 (∥ c)", "relative_intensity": 65, "raman_active": true, "kinetic_energy": "S 75%, Sn 16%", "motion": "stretches Sn–S and Au–S"}, {"frequency_cm-1": 314, "symmetry": "B3 (∥ a)", "relative_intensity": 100, "raman_active": true, "kinetic_energy": "S 78%", "motion": "stretches Au–S"}, {"frequency_cm-1": 315, "symmetry": "A", "relative_intensity": null, "raman_active": true, "kinetic_energy": "S 100%", "motion": "stretches Sn–S"}, {"frequency_cm-1": 316, "symmetry": "B2 (∥ b)", "relative_intensity": 17, "raman_active": true, "kinetic_energy": "S 94%", "motion": "stretches Au–S"}, {"frequency_cm-1": 340, "symmetry": "B3 (∥ a)", "relative_intensity": 25, "raman_active": true, "kinetic_energy": "S 84%", "motion": "stretches Sn–S"}, {"frequency_cm-1": 341, "symmetry": "B1 (∥ c)", "relative_intensity": 2, "raman_active": true, "kinetic_energy": "S 83%", "motion": "stretches Au–S and Sn–S"}, {"frequency_cm-1": 347, "symmetry": "B2 (∥ b)", "relative_intensity": 23, "raman_active": true, "kinetic_energy": "S 83%, Sn 17%", "motion": "stretches Sn–S"}]}, "ground_state": {"method": "r²SCAN+rVV10", "program": "dft", "energy_above_hull_meV_per_atom": 57, "magnetic_order": "none"}, "notes_on_the_results": {"notes": ["The Born charges, as means over directions and each element's atoms, are 2.71 for Sr, 0.34 for Au, 3.05 for Sn and −1.61 for S. A line's dipole needn't follow from the mean Born charges, since their principal values run from 2.25 to 3.24 for Sr, from −0.06 to 0.76 for Au, from 2.17 to 3.90 for Sn and from −2.08 to −1.23 for S.", "The remaining notes are on the crystal's structure and ground state.", "At its size, the gap in r²SCAN+rVV10 is typically 20 to 40% too narrow, by our tests, and can be under half the real one."]}, "run_times": {"this_property": ["r²SCAN+rVV10 finite-difference Γ-point phonons with their ground state (8 atoms, 72 k-points): 79 s on 16 vCPUs (Intel Xeon).", "r²SCAN DFPT permittivity and Born charges with their ground state (8 atoms, 72 k-points, further k-points of its own for the field's response): 18 s on 16 vCPUs (AMD EPYC).", "Together these used 26 vCPU-minutes."]}}